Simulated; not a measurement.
{"formula": "Ba2CrNbS6", "space_group": "C2/m", "property": "barrier to an ion's migration", "of": {"ion": "S", "charge": -2, "mechanism": "vacancy", "path": "the easiest"}, "method": {"name": "HSE06 in a supercell, on paths from nudged elastic bands in the learned potential PET-OMat", "program": "The DFT code, with UPET 0.3.1 and ASE 3.30 for the paths", "known_error": "In our tests on 21 barriers of charged defects in insulators, nearly all of them vacancies, HSE06 missed the measured one by 0.16 eV on average and was too low in 17, where r²SCAN missed by 0.13 eV; none of those tests was on a magnet."}, "notes": ["The barrier is the least energy, above the lowest form of one isolated vacancy, at which the hops that were found join into an endless path. The energy to make the vacancy, its binding to other defects, and zero-point motion are left out.", "The potential's own figures come from structures that the learned potential PET-OMat relaxed and DFT didn't. The potential was trained on PBE, and has no notion of charge.", "HSE06 samples the supercell's whole zone with a mesh of 2 k-points.", "PET-OMat takes no spins as input, and learned mostly from parallel ones.", "An element's sites are numbered in the order in which the structure lists them.", "The search follows a limited number of forms and hops, and can miss a lower path.", "Fixed settings of the search for hops, unless a run says otherwise: BFGS relaxes the defect's forms to 0.015 eV/Å or for 150 steps, whichever comes first. Each hop is first relaxed halfway along, in up to 5 of the roomiest ways past the atoms in between. Only hops that may bear on a barrier, and a few more, get a band, by one of those ways. Another way gets one only if its middle lies below that band's top, so a lower way can be missed. A band starts with 5 to 9 images between its ends, and has springs of 1 eV/Å² and the improved tangent. FIRE moves it to 0.3 eV/Å or for 25 steps, and then, with its top image climbing and looser limits for the others, to 0.04 eV/Å or for 80 steps. A band that passes a resting place is split there. A top image that hasn't settled is then moved on its own, by BFGS. A hop is given up if its ends relax to other places, if over 0.12 eV/Å is left on its top image, or if an atom jumps over 2.2 Å between images. In a larger cell BFGS relaxes each form and saddle to 0.01 eV/Å or for 110 steps, with a saddle kept from moving along its unstable mode, or along its band if none is found. It counts as lost there if its fastest atom's distance to one of its 4 nearest neighbours changes by over 0.3 Å. Any band still running 120 minutes into the search is stopped, and so is any relaxation at 180 minutes.", "Fixed settings of the denser bands in PET-OMat: up to 12 hops that still have no saddle, and may decide the easiest path or the barrier that was asked for, get such bands from two starts, and keep the lower. Those have 7 to 35 images between their ends, whatever number the run has set, and springs of 5 eV/Å². FIRE moves them whole for up to 250 steps, and only then do their top images climb, by BFGS. They are given up 220 minutes into the search, and in this potential the search's other two limits on time are 180 minutes longer than usual.", "Fixed settings of DFT's correction of a hop: it takes up to 10 quasi-Newton steps, which start from the potential's force constants and move no atom over 0.2 Å. They end once the next is predicted to change the energy by under 0.02 eV, or 0.06 after the last that is allowed, and that change is added. A saddle whose first forces reach 0.15 eV/Å (rms) is also tested by a step off it, if any step is left. HSE06 takes its own such steps after the semilocal functional's, from that one's geometry and force constants wherever it has settled the cell.", "The remaining notes are on the crystal's structure and ground state.", "r²SCAN can choose the wrong magnetic order, or give one to a crystal that really has none."], "caution": "The crystal's structure or ground state is in some doubt; see the notes after the results.", "structure": {"cell": {"a": 11.84, "b": 6.819, "c": 12.382, "beta": 112.58}, "sites": [["Ba", "4i", 0.1276, 0, 0.3667], ["Ba", "4i", 0.2868, 0, 0.8772], ["Cr", "4i", 0.4266, 0, 0.2432], ["Nb", "2a", 0, 0, 0], ["Nb", "2d", 0, 0.5, 0.5], ["S", "4i", 0.222, 0, 0.1001], ["S", "4i", 0.3671, 0, 0.6106], ["S", "8j", 0.0147, 0.2516, 0.8652], ["S", "8j", 0.1226, 0.257, 0.6425]], "relaxed_in": "r²SCAN", "starting_structure": "a calculated one from the Alexandria database"}, "values": {"barrier_eV": 0.71, "path_crosses_the_crystal": "along b", "hops_calculated_in_DFT": [{"between": "S3 and S1", "length_Å": 3.45, "saddle_above_the_lowest_form_eV": 0.4}, {"between": "S4 and S4", "length_Å": 3.31, "direction": "along b", "saddle_above_the_lowest_form_eV": 0.45}, {"between": "S3 and S1", "length_Å": 3.46, "saddle_above_the_lowest_form_eV": 0.47}, {"between": "S3 and S3", "length_Å": 3.43, "direction": "along b", "saddle_above_the_lowest_form_eV": 0.52}, {"between": "S3 and S3", "length_Å": 3.39, "direction": "along b", "saddle_above_the_lowest_form_eV": 0.71}, {"between": "S4 and S4", "length_Å": 3.61, "direction": "in the ac plane", "saddle_above_the_lowest_form_eV": 0.73}, {"between": "S3 and S1", "length_Å": 3.43, "saddle_above_the_lowest_form_eV": 0.8}, {"between": "S1 and S4", "length_Å": 3.43, "saddle_above_the_lowest_form_eV": 0.87}, {"between": "S3 and S4", "length_Å": 3.46, "direction": "along [1 0 −2]", "saddle_above_the_lowest_form_eV": 0.89}, {"between": "S3 and S2", "length_Å": 3.41, "saddle_above_the_lowest_form_eV": 0.99}], "energy_above_the_lowest_form_eV": {"S3": 0.0, "S1": 0.02, "S4": 0.23, "S2": 0.36}, "neighbours_of_the_moving_ion": {"at_the_limiting_saddle": "1 Cr at 2.19 Å and 2 Ba at 2.98 to 3.02 Å", "nearest_other_atom_there": "S at 3.20 Å", "nearest_Cr_there_had_they_not_moved": "2.11 Å", "nearest_Cr_when_it_is_on_its_lattice_site": "1 at 2.42 Å"}, "by_the_learned_potential_alone": {"barrier_without_size_correction_eV": 0.5, "energies_along_the_limiting_hop_without_size_correction_eV": [0.0, 0.14, 0.4, 0.5, 0.39, 0.14, 0.01], "limiting_hop_bows_by_Å": 0.1}}, "ground_state": {"method": "r²SCAN", "program": "dft", "energy_above_hull_meV_per_atom": 24, "magnetic_order": "antiferromagnetic"}, "notes_on_the_results": {"notes": ["The supercell has 120 atoms and repeats every 11.8 Å, with the crystal's lattice held. The vacancy is made by removing S²⁻, against a uniform background charge, so no polaron goes with it. The lattice is r²SCAN's, and HSE06's own could give another barrier. The potential has no notion of charge, so its own energies may be those of another charge.", "As the potential relaxes it in this supercell, without DFT, the vacancy is lowest at S3. It is 0.04 eV higher at S1, 0.22 eV higher at S4 and 0.28 eV higher at S2.", "The barrier isn't corrected for the strain between the defect and its periodic copies, which is often worth 0.1 eV. The potential's correction, from a cell of 240 atoms (18.7 Å), wasn't applied, since the potential misses HSE06's energy for a form or saddle here by over 0.2 eV. The potential's own barrier is about the same in both cells, at 0.50 and 0.50 eV.", "For comparison, r²SCAN by the DFT code puts the limiting saddle 0.70 eV above the same form of the vacancy, in the same supercell, where HSE06 has 0.71.", "The supercell's net moment is 0.0 μB with the vacancy at rest, and 0.0 at the saddle. Each was started from one pattern of spins, and other states of the spins or orbitals, which weren't searched, could shift the barrier.", "On the vacancy as r²SCAN had relaxed it, HSE06 found forces of 0.17 eV/Å (rms), and took 1 step, which moved atoms by up to 0.06 Å. On the saddle as r²SCAN had relaxed it, HSE06 found forces of 0.17 eV/Å (rms), and took 1 step, which moved atoms by up to 0.06 Å.", "Of 27 candidate hops, the potential has a finished band for 12. With no correction for the cell's size, it has the limiting hop's top at 0.50 eV. The lowest hops that this calculation left to the potential are one from S4 to S2, of 3.34 Å, with its top at 0.50 eV; one from S4 to S2, of 3.59 Å along ⟨011⟩, at 0.64 eV. Those with no finished band include one from S3 to S3, of 3.49 Å in the ac plane, whose roughly relaxed middle lies at 0.53 eV.", "HSE06's barrier was sought only for the easiest path. In the semilocal functional, the easiest path takes 0.70 eV, and joining hops into one network in all three directions takes 0.89 eV, by a calculation that rests partly on structures which only the potential relaxed.", "In the supercell the potential has 0.50 eV for the saddle that limits its own easiest path, and on the same structures, with no atom moved, a second potential, MACE-MPA-0, has 0.38 eV.", "The remaining notes are on the crystal's structure and ground state.", "The crystal's relaxation began in space group R-3m with 20 atoms in the primitive cell, and didn't keep that symmetry.", "Without a U, the gap in r²SCAN of a compound with moments on an open d shell can be several times too narrow."]}, "run_times": {"this_property": ["PBEsol+U single point (40 atoms, 6 k-points, spin-polarised): 39 s on 4 vCPUs (Intel Xeon).", "HSE06 single point, 2 runs (40 atoms, 4 k-points, spin-polarised): 30 s to 1.7 min each on 16 vCPUs.", "HSE06 single point, 38 runs (119 atoms, 2 k-points, spin-polarised, charged cell): 2.4 to 18 min each on 32 vCPUs, summing to 4.2 h.", "r²SCAN single point (40 atoms, 4 k-points, spin-polarised): 41 s on 4 vCPUs (Intel Xeon).", "r²SCAN single point, 45 runs (119 atoms, 2 k-points, spin-polarised, charged cell): 25 s to 1.7 min each on 16 vCPUs, summing to 38 min.", "The learned potential PET-OMat, relaxations and nudged elastic bands for a vacancy's hops, then single points of the smaller cell in MACE-MPA-0 (119 atoms, at least 12 paths, minima and saddles relaxed again with 239 atoms): 8.2 min on 16 vCPUs (AMD EPYC).", "The learned potential PET-OMat, finite-difference Hessian to precondition DFT's steps, 14 runs (119 atoms): 62 s to 2.4 min each on 4 vCPUs, summing to 25 min.", "Together these used 148 vCPU-hours."]}}